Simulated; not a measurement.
{"formula": "SrIn2O4", "space_group": "Pnma", "property": "band gap under pressure", "method": {"name": "r²SCAN, from cells of slightly less and more volume with the shape and atoms relaxed, at 0 K", "program": "dft", "known_error": "In our tests of r²SCAN on nine mostly stiff crystals without moments, the gap's dE/d ln V was on average 1.0 eV from the measured one and its dE/dP 7 meV per GPa, though a soft crystal's error per GPa can be many times that."}, "notes": ["The remaining notes are on the crystal's structure and ground state.", "The gap in r²SCAN is typically 20 to 30% too narrow, by our tests."], "values": {"gap_slope_with_pressure_meV_per_GPa": 41.2, "gap_slope_with_log_volume_eV": -6.01, "least_direct_gap_slope_with_log_volume_eV": -5.52, "hydrostatic_bulk_modulus_GPa": 146}, "structure": {"cell": {"a": 9.85, "b": 3.276, "c": 11.531}, "sites": [["Sr", "4c", 0.2442, 0.25, 0.1526], ["In", "4c", 0.0695, 0.25, 0.3887], ["In", "4c", 0.0812, 0.25, 0.8939], ["O", "4c", 0.0805, 0.25, 0.5745], ["O", "4c", 0.2933, 0.25, 0.8334], ["O", "4c", 0.3792, 0.25, 0.5211], ["O", "4c", 0.4774, 0.25, 0.2828]], "relaxed_in": "r²SCAN", "starting_structure": "a measured one from the Crystallography Open Database"}, "ground_state": {"method": "r²SCAN", "program": "dft", "energy_above_hull_meV_per_atom": 0, "band_gap_eV": 2.59, "magnetic_order": "none"}, "notes_on_the_results": {"notes": ["With 2% less and more volume (steps of 0.02 in ln V), and the shape and atoms relaxed, the pressure changes by +3.05 and −2.79 GPa, which is a bulk modulus of 146 GPa. Each 1% of volume changes a by 0.41%, b by 0.28% and c by 0.31%.", "The r²SCAN gap changes by +121 meV when squeezed and by −119 meV when stretched, so dE/d ln V is −6.01 eV and dE/dP is 41.2 meV per GPa.", "The least direct gap changes by +112 meV when squeezed and by −109 meV when stretched, so its dE/d ln V is −5.52 eV and its dE/dP is 37.8 meV per GPa."]}, "run_times": {"this_property": ["r²SCAN relaxation in a fixed cell, 6 runs (28 atoms, 108 k-points): from 21 s (2 steps) to 66 s (3 steps) on 16 vCPUs (AMD EPYC), summing to 4.0 min.", "r²SCAN single point with band energies, 3 runs (28 atoms, 24 k-points, bands at 38 k-points): 21 to 23 s each on 16 vCPUs, summing to 65 s.", "Together these used 81 vCPU-minutes."]}}